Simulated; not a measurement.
{"subject": "Diffusion of one W adatom on Ru(0001) with Mn in a quarter of its top layer", "series": ["Adatoms on Ru(0001) with Mn in a quarter of its top layer, in which the adatom changes", "W adatoms on Ru(0001), with a solute in a quarter of its top layer, in which the solute changes"], "substrate": "The cell has Mn₄Ru₆₀ and one adatom, in 10.76 × 10.76 Å at 60°, and is 21.9 Å high. It was cut from the hcp crystal (a = 2.691 Å in PBEsol, and r²SCAN+rVV10's c/a of 1.577), with close-packed rows along x, and its lowest 32 atoms are held. The added element's arrangement is a chosen model, p(2×2), and wasn't compared with others, such as mixed, clustered or misfitted ones. In PBEsol the slab's moments of over 0.3 μB are all parallel. The clean slab was relaxed in each semilocal method, also from one random shake, which found nothing lower by over 0.02 eV. No other reconstruction was tried, whatever the real face does.", "method": {"PBEsol": "Plane-wave PAW in the DFT code, with a cutoff of 420 eV (the middle of a smooth one), 3 × 3 k-points centred on Γ, Gaussian smearing of 0.15 eV extrapolated to zero, and a dipole correction. Spin is collinear, with a free moment. Each site and saddle is converged to 0.03 eV/Å on DFT's own forces, and each saddle's DFT curvature along its path is negative or nearly zero, unless a doubt says otherwise. Forces had an SCF tolerance of 1e-6 eV an atom, which is looser than the default. Each energy had the default, and the program's search for lower electronic states. In a magnetic slab that search keeps the order of the slab's moments.", "r²SCAN+rVV10": "Converged in the same way at its own lattice constant (+0.2%), with a cutoff of 510 eV. PBEsol's points didn't give its barriers, so it had a search of its own, from those paths.", "RPBE": "Converged in the same way at its own lattice constant (+1.6%), with a cutoff of 420 eV. PBEsol's points didn't give its barriers, so it had a search of its own, from those paths.", "search": "The learned potential PET-OMat-S v1.0.0, corrected to this case's 13 PBEsol points, proposed the structures. From 9 unlike places it found 3 sites and traced 2 paths between sites, and 5 exchanges with one surface atom, of which DFT followed the lowest if it came within about 0.6 eV of the hops. Every energy here is DFT's, but which sites a saddle joins, and the stability of each point in other directions, rest on that corrected potential. An exchange that DFT didn't follow can still end far below the adatom's lowest site.", "left_out": "The energies have no zero-point or thermal part, and no spin–orbit coupling. The cell is neutral, and the surface has no defects but those named."}, "known_errors": ["No measurement on a strained, capped, alloyed or partly covered metal was compared. Against 87 measured barriers on flat faces, mostly of metals, r²SCAN+rVV10's median error is 26% (0.08 eV), more often too high than too low, which misses our mark of 20%. Between cases that share an adatom or a substrate and differ by over 0.1 eV, it has the right order in 169 of 186 pairs, with a mean error of 47% of the mean difference. The measurements have errors too, and those of different laboratories sometimes differ severalfold. On the 67 that all three have, the median errors are 25% in r²SCAN+rVV10, 26% in PBEsol and 19% in RPBE.", "Against 26 measured adsorption energies of metal atoms, nearly all on metals, r²SCAN+rVV10's median error is 26% (0.53 eV; always guessing the measured median gives 15%), and it binds too strongly in 21. That misses our mark of 10%.", "A harder search from other starts, begun on another potential, was made for 24 random cases of this sort. It changed none of 31 barriers by over 0.03 eV, and 2 more had a value in only one of the searches. Rearranged structures are only met by chance, and it met one over 0.1 eV below the usual search's lowest in 1 of those cases. In one its lowest site was 1.6 eV (20%) higher.", "In 15 random cases on flat metals, two more layers with a finer k-mesh and more vacuum changed barriers by a mean of 0.01 eV (2% of their mean size) and at most 0.03 eV, and adsorption energies by a mean of 0.04 eV (1% or less of their mean size) and at most 0.14 eV. In 1 case the larger cell gave no barrier. In one more the two cells' lowest sites were unlike structures, 2.8 eV apart.", "In 11 random cases on flat metals, a wider cell changed barriers by a mean of 0.01 eV (3% of their mean size) and at most 0.07 eV, and adsorption energies by a mean of 0.04 eV (1% of their mean size) and at most 0.11 eV. In one more the two cells' lowest sites were unlike structures, 1.1 eV apart."], "meanings": "An adsorption energy is from the clean slab and the free atom, and is negative where the atom binds. A barrier for hopping is the highest saddle on the lowest route that was found from the adatom's lowest site to a copy of it, less that site's energy. A structure counts as rearranged, and not as a site, if an atom of the slab has left its place, or if the adatom lies over 2 Å below where it would touch the slab from above (by covalent radii).", "energies_eV": {"barrier for hopping, in the easiest direction": {"PBEsol": 0.896, "r²SCAN+rVV10": 1.433, "RPBE": 1.048}, "adsorption energy": {"PBEsol": -7.803, "r²SCAN+rVV10": -7.01, "RPBE": -6.498}}, "agreement_between_methods": ["The barrier for hopping spans 0.537 eV among these 3 methods, or 48% of their mean size.", "The adsorption energy spans 1.305 eV among these 3 methods, or 18% of their mean size.", "They agree on the sign of each energy that more than one of them gives."], "rates_per_second": {"about": "At 25, 100, 250 and 400 °C, for crossing one copy of that saddle from the site that its barrier counts from, by transition-state theory with no tunnelling or recrossing. Every method takes PBEsol's prefactors, which treat the adatom alone, on a held slab, as a quantum harmonic oscillator. The prefactors haven't been checked against measurements, and an error of 0.1 eV in a barrier changes a rate 49-fold at 25 °C and 5.6-fold at 400 °C.", "hopping, in the easiest direction": {"prefactor": "2.8e12, 2.8e12, 2.8e12, 2.8e12 (from vibrations of 3.0, 3.0 and 5.9 THz at the site, and 3.4 and 5.6 THz across the saddle)", "PBEsol": "2.0e-3, 2.2e0, 6.5e3, 5.4e5", "r²SCAN+rVV10": "1.7e-12, 1.2e-7, 4.4e-2, 5.2e1", "RPBE": "5.4e-6, 2.0e-2, 2.2e2, 4.0e4", "fastest_over_slowest": "1.2e9, 1.8e7, 1.5e5, 1.0e4"}}, "routes_in_PBEsol": {"barrier for hopping, in the easiest direction": "Routes of this height span the whole plane. On the corrected potential one of them has 2 moves, of 2.7 and 2.7 Å, and advances by (2.7, 4.7) Å."}, "sites_and_saddles_in_PBEsol": {"lowest site": {"place": "an hcp hollow (above an atom of the second layer)", "nearest_neighbours_A": "3 Ru at 2.33", "height_over_the_clean_slab's_outermost_atom_A": 1.68, "most_displaced_atom_of_the_slab": "Ru, by 0.13 Å", "adatom's_Bader_charge_e": 0.44, "adatom's_Hirshfeld_moment_muB_along_the_top_layer's": 0.04, "change_in_the_work_function_eV": -0.57, "atoms_around_the_adatom_A": "W 0.00 0.00 0.00; Ru -1.44 -0.83 -1.64; Ru 0.00 1.66 -1.64; Ru 1.44 -0.83 -1.64; Mn 0.00 -3.13 -1.64; Mn -2.71 1.57 -1.64; Mn 2.71 1.57 -1.64; Ru 0.00 0.00 -3.78"}, "saddle of the hop": {"energy_over_the_lowest_site_eV": 0.896, "place": "0.3 Å from an fcc hollow (above no atom of the second layer)", "nearest_neighbours_A": "2 Ru at 2.27, 1 Mn at 2.52", "height_over_the_clean_slab's_outermost_atom_A": 1.7, "most_displaced_atom_of_the_slab": "Ru, by 0.14 Å", "adatom's_Bader_charge_e": 0.34, "adatom's_Hirshfeld_moment_muB_along_the_top_layer's": -0.25, "change_in_the_work_function_eV": -0.55, "adatom's_rough_share_of_the_motion_along_the_path": 0.91, "atoms_around_the_adatom_A": "W 0.00 0.00 0.00; Ru -1.48 0.41 -1.67; Ru 1.48 0.41 -1.67; Mn 0.00 -1.93 -1.63; Ru 0.00 2.75 -1.69; Ru 2.71 -1.93 -1.72; Ru -2.71 -1.93 -1.72; Ru 0.00 1.20 -3.80; Ru 1.34 -1.13 -3.80; Ru -1.34 -1.13 -3.80"}, "other site 1": {"energy_over_the_lowest_site_eV": 0.266, "place": "0.3 Å from an hcp hollow (above an atom of the second layer)", "nearest_neighbours_A": "1 Mn at 2.19, 2 Ru at 2.37", "height_over_the_clean_slab's_outermost_atom_A": 1.58, "most_displaced_atom_of_the_slab": "Mn, by 0.19 Å", "adatom's_Bader_charge_e": 0.35, "adatom's_Hirshfeld_moment_muB_along_the_top_layer's": -0.06, "change_in_the_work_function_eV": -0.49, "atoms_around_the_adatom_A": "W 0.00 0.00 0.00; Mn 1.23 -0.71 -1.67; Ru -1.66 -0.68 -1.54; Ru -0.24 1.78 -1.54; Ru -0.23 -2.93 -1.59; Ru 2.42 1.66 -1.59; Ru -0.26 0.15 -3.67; Ru -2.97 1.71 -1.60; Ru 3.75 -0.63 -1.62; Ru 2.42 -2.93 -1.62"}}, "in_the_other_searches": {"r²SCAN+rVV10": {"lowest site": {"place": "an hcp hollow (above an atom of the second layer)", "nearest_neighbours_A": "3 Ru at 2.33", "size_of_the_adatom's_moment_muB": 0.09}, "saddle of the easiest hop": {"place": "0.2 Å from a bridge", "nearest_neighbours_A": "1 Ru at 2.24, 1 Mn at 2.30, 1 Ru at 2.54", "size_of_the_adatom's_moment_muB": 0.7}}, "RPBE": {"lowest site": {"place": "an hcp hollow (above an atom of the second layer)", "nearest_neighbours_A": "3 Ru at 2.36", "size_of_the_adatom's_moment_muB": 0.04}, "saddle of the easiest hop": {"place": "0.4 Å from an fcc hollow (above no atom of the second layer)", "nearest_neighbours_A": "1 Mn at 2.27, 1 Ru at 2.31, 1 Ru at 2.46", "size_of_the_adatom's_moment_muB": 0.39}}}, "clean_surface": {"work_function_eV": {"PBEsol": 5.01, "r²SCAN+rVV10": 4.92, "RPBE": 4.65}, "top_layer's_d_band_centre_from_the_Fermi_level_eV": {"PBEsol": {"Mn": -0.55, "Ru": -1.44}}, "largest_Hirshfeld_moment_of_an_atom_muB": {"PBEsol": 2.95, "r²SCAN+rVV10": 3.89, "RPBE": 3.46}}, "free_atom": {"moment_muB": {"PBEsol": 6.0, "r²SCAN+rVV10": 6.0, "RPBE": 6.0}, "note": "Each is that method's lowest state, while the real atom has 4 unpaired electrons (by ASE's table)."}, "run_times": ["r²SCAN+rVV10 relaxation of a bulk metal in the DFT code (2 atoms): 12 s on 8 vCPUs (AMD EPYC).", "r²SCAN+rVV10 relaxation of a clean slab (64 atoms): 424 s on 16 vCPUs (AMD EPYC).", "PBEsol relaxation of a bulk metal in the DFT code (2 atoms): 8 s on 8 vCPUs (AMD EPYC).", "PBEsol relaxation of a clean slab, 2 runs (64 atoms): 41 to 167 s each on 16 vCPUs (AMD EPYC).", "search for sites and paths on the learned potential PET-OMat-S v1.0.0 (65 atoms): 212 s on 8 vCPUs (AMD EPYC).", "PBEsol single points that steer the search in the DFT code, 3 runs (65 atoms): 302 to 630 s each on 16 vCPUs (AMD EPYC, Intel Xeon).", "search for sites and paths on the learned potential PET-OMat-S v1.0.0, corrected to the DFT points so far, 6 runs (65 atoms): 103 to 296 s each on 8 vCPUs (AMD EPYC, Intel Xeon).", "PBEsol points that settle a minimum, and its search for lower states, in the DFT code, 2 runs (65 atoms): 358 to 415 s each on 16 vCPUs (Intel Xeon, Intel Xeon 6975P-C).", "PBEsol points that settle a saddle, and its search for lower states, in the DFT code (65 atoms): 603 s on 16 vCPUs (AMD EPYC).", "PBEsol single point of a clean slab, with the search for lower states, in the DFT code (64 atoms): 182 s on 16 vCPUs (AMD EPYC).", "PBEsol states of a free atom in the DFT code (1 atoms): 13 s on 8 vCPUs (AMD EPYC).", "PBEsol single points for the adatom's vibrations in the DFT code, 2 runs (65 atoms): 345 to 569 s each on 16 vCPUs (AMD EPYC, Intel Xeon).", "r²SCAN+rVV10 single point of a clean slab, with the search for lower states, in the DFT code (64 atoms): 345 s on 16 vCPUs (AMD EPYC).", "r²SCAN+rVV10 states of a free atom in the DFT code (1 atoms): 32 s on 8 vCPUs (AMD EPYC).", "r²SCAN+rVV10 points that settle a minimum, and its search for lower states, in the DFT code, 2 runs (65 atoms): 1,501 to 1,758 s each on 16 vCPUs (AMD EPYC, Intel Xeon).", "r²SCAN+rVV10 points that settle a saddle, and its search for lower states, in the DFT code (65 atoms): 2,974 s on 16 vCPUs (Intel Xeon).", "r²SCAN+rVV10 single points that steer the search in the DFT code (65 atoms): 243 s on 16 vCPUs (AMD EPYC).", "RPBE relaxation of a bulk metal in the DFT code (2 atoms): 8 s on 8 vCPUs (AMD EPYC).", "RPBE relaxation of a clean slab, 2 runs (64 atoms): 40 to 237 s each on 16 vCPUs (AMD EPYC).", "RPBE single point of a clean slab, with the search for lower states, in the DFT code (64 atoms): 200 s on 16 vCPUs (AMD EPYC).", "RPBE states of a free atom in the DFT code (1 atoms): 13 s on 8 vCPUs (AMD EPYC).", "RPBE points that settle a minimum, and its search for lower states, in the DFT code, 2 runs (65 atoms): 321 to 343 s each on 16 vCPUs (AMD EPYC).", "RPBE points that settle a saddle, and its search for lower states, in the DFT code (65 atoms): 1,292 s on 16 vCPUs (AMD EPYC 9755).", "RPBE single points that steer the search in the DFT code (65 atoms): 300 s on 16 vCPUs (Intel Xeon 6975P-C)."]}